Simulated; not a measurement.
{"formula": "C10H9BrO5", "space_group": "P-1", "property": "effective masses", "method": {"name": "r²SCAN+rVV10 without spin–orbit coupling or phonons, as the bare bands' conductivity masses, averaged over each edge's carriers at 300 K", "program": "The DFT code and BoltzTraP2 26.3.1"}, "notes": ["A carrier's mass is the harmonic mean over directions.", "The distance to the next band is the least at one k-point, among the states within 0.1 eV of the edge.", "A density-of-states mass gives the effective density of states at 300 K, and can lie under the conductivity mass where a band isn't parabolic.", "Coordinates of k are in the reciprocal axes of the conventional cell.", "The remaining notes are on the crystal's structure and ground state.", "In a crystal of molecules, the gap in r²SCAN+rVV10 was typically 35 to 45% narrower than by G₀W₀ in our tests."], "caution": "Some of these results are doubtful; see the notes after them.", "structure": {"cell": {"a": 7.355, "b": 7.816, "c": 9.461, "alpha": 103.31, "beta": 95.4, "gamma": 112.1}, "sites": [["C", "2i", 0.1598, 0.3762, 0.2578], ["C", "2i", 0.1831, 0.8631, 0.469], ["C", "2i", 0.1993, 0.281, 0.025], ["C", "2i", 0.216, 0.1787, 0.892], ["C", "2i", 0.222, 0.4713, 0.0547], ["C", "2i", 0.2619, 0.2756, 0.7829], ["C", "2i", 0.2675, 0.5713, 0.9498], ["C", "2i", 0.2847, 0.1677, 0.6396], ["C", "2i", 0.2878, 0.4679, 0.8131], ["C", "2i", 0.3186, 0.8775, 0.1117], ["H", "2i", 0.0169, 0.337, 0.2942], ["H", "2i", 0.0698, 0.7185, 0.4526], ["H", "2i", 0.1526, 0.9203, 0.3793], ["H", "2i", 0.1941, 0.0297, 0.8702], ["H", "2i", 0.1767, 0.8449, 0.1487], ["H", "2i", 0.2873, 0.4208, 0.3478], ["H", "2i", 0.3318, 0.8629, 0.4756], ["H", "2i", 0.3775, 0.0232, 0.1019], ["H", "2i", 0.4266, 0.8628, 0.1896], ["O", "2i", 0.1521, 0.2157, 0.1438], ["O", "2i", 0.1679, 0.9778, 0.6065], ["O", "2i", 0.1881, 0.5317, 0.1925], ["O", "2i", 0.289, 0.754, 0.9654], ["O", "2i", 0.3947, 0.2356, 0.5604], ["Br", "2i", 0.3411, 0.6044, 0.6696]], "relaxed_in": "r²SCAN+rVV10", "starting_structure": "a measured one from the Crystallography Open Database"}, "values": {"electron_mass_mₑ": 2.8, "electron_masses_by_direction_mₑ": {"at 13° from [1−1−1]": 1.4, "at 6° from [101]": 3.8, "at 16° from the normal to the ac plane": 14}, "electron_density_of_states_mass_mₑ": 3.5, "effective_density_of_conduction_states_at_300_K_per_cm3": 1.7e+20, "conduction_bottom_at": "zone-boundary point k = (0, 0.5, 0)", "distance_to_the_next_conduction_band_eV": 0.23, "hole_mass_mₑ": 7.2, "hole_masses_by_direction_mₑ": {"at 12° from a": 5.3, "at 3° from [01−1]": 6.5, "at 23° from [111]": 14}, "hole_density_of_states_mass_mₑ": 6.0, "effective_density_of_valence_states_at_300_K_per_cm3": 3.7e+20, "valence_top_at": "zone-boundary point k = (0.5, −0.5, 0)", "distance_to_the_next_valence_band_eV": 0.07}, "ground_state": {"method": "r²SCAN+rVV10", "program": "dft", "energy_above_hull_meV_per_atom": 315, "magnetic_order": "none"}, "notes_on_the_results": {"notes": ["The remaining notes are on the crystal's structure and ground state.", "Its volume ends 9% smaller than in the measured structure from which it began. The calculation leaves out thermal and zero-point expansion."], "on_the_method": {"known_error": "We have no test on crystals of molecules or on bands as narrow as its holes', whose masses depend strongly on the functional, and whose real carriers often hop as small polarons."}}, "run_times": {"this_property": ["r²SCAN+rVV10 single point with band energies, 5 runs (50 atoms, 3×3×3 k-mesh): from 13 s (bands at 61 k-points) to 37 s (bands at 320 k-points) on 16 vCPUs (AMD EPYC), summing to 2.1 min.", "BoltzTraP2, band interpolation and Boltzmann transport (50 atoms, 5 bands, 584 irreducible k-points): 8 s on 4 vCPUs (AMD EPYC).", "Together these used 34 vCPU-minutes."]}}